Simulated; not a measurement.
{"formula": "Nb3Te5", "space_group": "P1", "property": "band gap", "method": {"name": "HSE06, without phonons or spin–orbit coupling", "program": "dft", "known_error": "In our tests HSE06 left no gap in two magnets that are measured to have one of about 1 eV or more."}, "notes": ["The calculation keeps the crystal's symmetry, so it could miss a gap that needs orbitals or charges to order, or atoms to pair.", "Spin–orbit coupling, which is left out, can open a gap in a partly filled 4d or 5d shell.", "The remaining notes are on the crystal's structure and ground state.", "r²SCAN+rVV10 can give a metal moments that are too large, or that the real one lacks, and can choose the wrong order."], "caution": "The crystal's structure or ground state is in some doubt; see the notes after the results.", "structure": {"cell": {"a": 8.837, "b": 9.911, "c": 10.347, "alpha": 94.05, "beta": 95.38, "gamma": 113.28}, "sites": [["Nb", "1a", 0, 0, 0], ["Nb", "1a", 0.035, 0.9002, 0.5055], ["Nb", "1a", 0.147, 0.3136, 0.6081], ["Nb", "1a", 0.2315, 0.7083, 0.7033], ["Nb", "1a", 0.329, 0.1031, 0.8097], ["Nb", "1a", 0.4297, 0.5056, 0.8957], ["Nb", "1a", 0.5537, 0.9185, 0.0061], ["Nb", "1a", 0.6118, 0.4056, 0.5789], ["Nb", "1a", 0.638, 0.3048, 0.1037], ["Nb", "1a", 0.7486, 0.7191, 0.1976], ["Nb", "1a", 0.8411, 0.1046, 0.2913], ["Nb", "1a", 0.9361, 0.5126, 0.4073], ["Te", "1a", 0.0578, 0.9624, 0.2523], ["Te", "1a", 0.0978, 0.4553, 0.8339], ["Te", "1a", 0.1383, 0.3631, 0.3416], ["Te", "1a", 0.2096, 0.8524, 0.9397], ["Te", "1a", 0.2391, 0.7576, 0.4412], ["Te", "1a", 0.3031, 0.2604, 0.0378], ["Te", "1a", 0.3312, 0.1467, 0.5448], ["Te", "1a", 0.4119, 0.6625, 0.1298], ["Te", "1a", 0.4345, 0.5722, 0.6361], ["Te", "1a", 0.5063, 0.055, 0.2351], ["Te", "1a", 0.5343, 0.962, 0.7411], ["Te", "1a", 0.6047, 0.4632, 0.3227], ["Te", "1a", 0.6313, 0.3539, 0.842], ["Te", "1a", 0.7035, 0.8567, 0.4269], ["Te", "1a", 0.7294, 0.7465, 0.9276], ["Te", "1a", 0.8116, 0.2525, 0.526], ["Te", "1a", 0.8453, 0.1813, 0.0341], ["Te", "1a", 0.9021, 0.6595, 0.6406], ["Te", "1a", 0.9412, 0.5622, 0.1429], ["Te", "1a", 0.9969, 0.0554, 0.7318]], "relaxed_in": "r²SCAN+rVV10", "starting_structure": "a guess, made by putting other elements into another crystal's structure, and relaxing or resizing it with learned potentials"}, "values": {"band_gap_eV": 0.0}, "ground_state": {"method": "r²SCAN+rVV10", "program": "dft", "energy_above_hull_meV_per_atom": 45, "band_gap_eV": 0.0, "band_gap_with_spin_orbit_eV": 0.0, "magnetic_order": "ferromagnetic", "kind_of_order_is_decided_in_this_method": false}, "notes_on_the_results": {"notes": ["Neither spin has a gap at the Fermi level in HSE06.", "The remaining notes are on the crystal's structure and ground state.", "The magnetic order is undecided, since the lowest states are too close to rank with confidence."]}, "run_times": {"this_property": ["HSE06 single point with band energies, 2 runs (32 atoms, 8 k-points, bands at 11 k-points, spin-polarised): 6.5 to 7.5 min each on 32 vCPUs (Intel Xeon).", "PBEsol+U single point, 7 runs (32 atoms, 4 k-points, spin-polarised): 35 s to 1.8 min each on 4 vCPUs (Intel Xeon), summing to 6.8 min.", "PBEsol+U search for the lowest filling of the orbitals (32 atoms, 4 k-points, spin-polarised, light settings): 3.6 min on 16 vCPUs (Intel Xeon).", "Together these used 8.9 vCPU-hours."]}}